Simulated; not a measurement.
{"formula": "ScHf3Ir4", "space_group": "Pmmm", "property": "Mössbauer parameters", "of": {"nucleus": "193Ir"}, "method": {"name": "r²SCAN", "program": "dft", "known_error": "These runs use's own PAW data, which differ from the ground state's."}, "notes": ["Spin–orbit coupling is left out, which can move the gradients at and beside Hf and Ir. In our tests it moved some heavy elements' by next to nothing, and Bi's in Bi₂Se₃ by over half.", "Where the asymmetry is near 1, the signs and Vzz's axis say little."], "caution": "Some of these results are doubtful; see the notes after them.", "structure": {"cell": {"a": 3.552, "b": 4.397, "c": 8.786}, "sites": [["Sc", "1a", 0, 0, 0], ["Hf", "1c", 0, 0, 0.5], ["Hf", "2r", 0, 0.5, 0.2467], ["Ir", "1f", 0.5, 0.5, 0], ["Ir", "1h", 0.5, 0.5, 0.5], ["Ir", "2s", 0.5, 0, 0.2524]], "relaxed_in": "r²SCAN", "starting_structure": "a calculated one from the Alexandria database"}, "values": {"sites": {"Ir1": {"isomer_shift_mm_per_s": 1.17, "quadrupole_splitting_mm_per_s": 0.51, "Vzz_1e21_V_per_m2": 2.9, "asymmetry": 0.98}, "Ir2": {"isomer_shift_mm_per_s": 1.08, "quadrupole_splitting_mm_per_s": -0.22, "Vzz_1e21_V_per_m2": -1.26, "asymmetry": 0.9, "Vzz_axis": "along a"}, "Ir3": {"isomer_shift_mm_per_s": 1.13, "quadrupole_splitting_mm_per_s": -0.28, "Vzz_1e21_V_per_m2": -1.8, "asymmetry": 0.28, "Vzz_axis": "along b"}}, "mean_isomer_shift_mm_per_s": 1.13}, "ground_state": {"method": "r²SCAN", "program": "dft", "energy_above_hull_meV_per_atom": 68, "magnetic_order": "none"}, "notes_on_the_results": {"notes": ["The parameters are for atoms at rest. Velocities are for the γ ray of 73 keV. The splitting has the sign of eQVzz, for the ground level's tabulated quadrupole moment Q of +751 mb (Stone, IAEA, INDC(NDS)-0833, 2021). A site's number counts its element's sites in the structure's order.", "At Ir1 the asymmetry is so near 1 that the quadrupole splitting and Vzz have no sign.", "At Ir2, a coarser mesh of k-points changes the quadrupole splitting by 0.03 mm/s.", "At Ir3, a coarser mesh of k-points changes the quadrupole splitting by 0.02 mm/s.", "By Löwdin's projections in the DFT code, Ir1's d orbitals hold 8.05 electrons, and dxy + dx²−y² − (dxz + dyz)/2 − dz² is +0.10, with z along the axis of Vzz; Ir2's d orbitals hold 7.98 electrons, and dxy + dx²−y² − (dxz + dyz)/2 − dz² is −0.12, with z along the axis of Vzz; Ir3's d orbitals hold 8.01 electrons, and dxy + dx²−y² − (dxz + dyz)/2 − dz² is +0.08, with z along the axis of Vzz. These counts move charge from anions to cations, so they compare only between sites with like neighbours, and to about 0.03 electron. A positive imbalance makes Vzz more positive, but uneven p orbitals, which aren't counted, often outweigh it.", "The isomer shift is against Ir metal, from the density at the nucleus by a straight line that is fitted to the measured shifts of 7 sites. So few sites make the known error itself unsure, and five of them are complex ions, which we calculated in salts of our own choice."]}, "run_times": {"this_property": ["r²SCAN single point with electric field gradients (8 atoms, 2,856 k-points): 6.0 min on 4 vCPUs (Intel Xeon).", "r²SCAN single point with electric field gradients on a coarser k-mesh as a check (8 atoms, 1,300 k-points): 2.1 min on 4 vCPUs (Intel Xeon).", "r²SCAN single point (8 atoms, 640 k-points): 43 s on 4 vCPUs (AMD EPYC).", "Together these used 35 vCPU-minutes."]}}